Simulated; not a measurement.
{"formula": "Ba2AuZn3Ga4", "space_group": "P-4m2", "property": "electric field gradients and quadrupole couplings", "method": {"name": "r²SCAN", "program": "dft", "known_error": "These runs use's own PAW data, which differ from the ground state's."}, "notes": ["The gradients are for atoms at rest. Vzz is the tensor's principal value of largest size. A coupling is the size of eQVzz/h, for the isotope's tabulated quadrupole moment Q (Stone, IAEA, INDC(NDS)-0833, 2021). A site's number counts its element's sites in the structure's order.", "Spin–orbit coupling is left out, which can move the gradients at and beside Au. In our tests it moved some heavy elements' by next to nothing, and Bi's in Bi₂Se₃ by over half."], "caution": "Some of these results are doubtful; see the notes after them.", "values": {"sites": {"Ba": {"Vzz_1e21_V_per_m2": 1.49, "asymmetry": 0.49, "isotope": "137Ba", "quadrupole_coupling_size_MHz": 8.52, "highest_NQR_line_MHz": 4.42}, "Au": {"Vzz_1e21_V_per_m2": 5.13, "asymmetry": 0.0, "Vzz_axis": "along c", "isotope": "197Au", "quadrupole_coupling_size_MHz": 67.8, "highest_NQR_line_MHz": 33.9}, "Zn1": {"Vzz_1e21_V_per_m2": -1.43, "asymmetry": 0.0, "isotope": "67Zn", "quadrupole_coupling_size_MHz": 4.21, "highest_NQR_line_MHz": 1.26}, "Zn2": {"Vzz_1e21_V_per_m2": 0.8, "asymmetry": 0.51, "isotope": "67Zn", "quadrupole_coupling_size_MHz": 2.36, "highest_NQR_line_MHz": 0.675}, "Ga1": {"Vzz_1e21_V_per_m2": -6.08, "asymmetry": 0.0, "isotope": "69Ga", "quadrupole_coupling_size_MHz": 25.1, "highest_NQR_line_MHz": 12.6}, "Ga2": {"Vzz_1e21_V_per_m2": -5.4, "asymmetry": 0.0, "isotope": "69Ga", "quadrupole_coupling_size_MHz": 22.3, "highest_NQR_line_MHz": 11.2}, "Ga3": {"Vzz_1e21_V_per_m2": -1.35, "asymmetry": 0.55, "isotope": "69Ga", "quadrupole_coupling_size_MHz": 5.6, "highest_NQR_line_MHz": 2.94}}}, "structure": {"cell": {"a": 4.536, "c": 10.799}, "sites": [["Ba", "2g", 0, 0.5, 0.2495], ["Au", "1a", 0, 0, 0], ["Zn", "1b", 0.5, 0.5, 0], ["Zn", "2g", 0, 0.5, 0.6264], ["Ga", "1c", 0.5, 0.5, 0.5], ["Ga", "1d", 0, 0, 0.5], ["Ga", "2g", 0, 0.5, 0.8758]], "relaxed_in": "r²SCAN", "starting_structure": "a calculated one from the Alexandria database"}, "ground_state": {"method": "r²SCAN", "program": "dft", "energy_above_hull_meV_per_atom": 61, "magnetic_order": "none"}, "notes_on_the_results": {"notes": ["At Au, a coarser mesh of k-points changes the gradient by 9%.", "By Löwdin's projections in the DFT code, Au's d orbitals hold 9.60 electrons, and dxy + dx²−y² − (dxz + dyz)/2 − dz² is 0.00, with z along the axis of Vzz. These counts move charge from anions to cations, so they compare only between sites with like neighbours, and to about 0.03 electron. A positive imbalance makes Vzz more positive, but uneven p orbitals, which aren't counted, often outweigh it.", "The gradient at Au is less sure than the known error says. Those of linear gold(I) were 11 to 38% too small, and those of square-planar gold(III) up to 1.9 mm/s off, most of all where the measured one is near zero.", "At Ba, Zn1, Zn2, Ga1, Ga2 and Ga3, a coarser mesh of k-points may change the gradient by up to a quarter, or by 0.04 × 10²¹ V/m² where it is small."]}, "run_times": {"this_property": ["r²SCAN single point with electric field gradients (10 atoms, 1,800 k-points): 40 s on 4 vCPUs (Intel Xeon).", "r²SCAN single point with electric field gradients on a coarser k-mesh as a check (10 atoms, 784 k-points): 55 s on 4 vCPUs (Intel Xeon).", "r²SCAN single point (10 atoms, 384 k-points): 42 s on 4 vCPUs (AMD EPYC).", "Together these used 9.1 vCPU-minutes."]}}